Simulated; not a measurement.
{"formula": "Li5PS4F2", "space_group": "Amm2", "property": "refractive index and optical absorption", "method": {"name": "r²SCAN by independent particles, moved to HSE06's gap, without excitons, local fields, phonons or spin–orbit coupling", "program": "dft", "known_error": "In our tests on 54 crystals with direct gaps over 1.2 eV, it missed the refractive index measured below the gap by 3% on average, while Abbe numbers were about a quarter too high, and absorption near the edge was often only half the measured."}, "notes": ["The onsets share the error of HSE06's gap. In our tests on 150 semiconductors to which it gave 1 to 4 eV, HSE06 missed the measured gap by 0.3 eV on average, and was up to about 1 eV too narrow in ionic ones.", "Coordinates of k are in the reciprocal axes of the conventional cell.", "The remaining notes are on the crystal's structure and ground state.", "The gap in r²SCAN is typically 20 to 30% too narrow, by our tests."], "structure": {"cell": {"a": 6.666, "b": 9.895, "c": 5.429}, "sites": [["Li", "2a", 0, 0, 0], ["Li", "8f", 0.2062, 0.2147, 0.3772], ["P", "2b", 0.5, 0, 0.8488], ["S", "4c", 0.2399, 0, 0.6466], ["S", "4e", 0.5, 0.1651, 0.0728], ["F", "4d", 0, 0.1843, 0.1299]], "relaxed_in": "r²SCAN", "starting_structure": "a calculated one from the Alexandria database"}, "values": {"refractive_index_at_long_wavelengths": 2.03, "electronic_permittivity": 4.13, "refractive_index_at_589_nm": 2.1, "refractive_index_at_589_nm_by_polarisation": {"along a": 2.1, "along b": 2.1, "along c": 2.09}, "birefringence_at_long_wavelengths": 0.008, "birefringence_at_589_nm": 0.01, "abbe_number": 21, "onset_of_direct_absorption_at_1_per_μm_eV": 3.73, "onset_above_band_gap_eV": 0.41, "onset_of_direct_absorption_at_10_per_μm_eV": 4.66, "direct_absorption_at_589_nm_per_μm": 0, "efficiency_of_an_ideal_solar_cell_0.5_μm_thick_by_direct_absorption_percent": 0.6}, "ground_state": {"method": "r²SCAN", "program": "dft", "energy_above_hull_meV_per_atom": 53, "magnetic_order": "none"}, "notes_on_the_results": {"notes": ["Every transition is moved up by 0.72 eV, which makes the least direct gap 3.55 eV, as in HSE06. The band gap in HSE06 is 3.32 eV, and without phonons nothing is absorbed between the two.", "The transition across r²SCAN's least direct gap, at a point near k = (0, 1, 0.07), is weak: its Kane energy 2|p|²/m is 0.04 eV, as a mean over polarisations (0.00 along a, 0.12 along b and 0.00 along c). The first transition at that point whose mean Kane energy is 1 eV or more lies 1.13 eV higher.", "Some polarisation reaches 1 per μm at 3.59 eV, and at 3.99 eV all of them do, a spread of 0.40 eV. By axis, it is first reached at 3.99 eV along a, 3.59 eV along b and 3.82 eV along c.", "Up to 11 eV, the mean ε₂, smoothed by 0.1 eV, has peaks of 5.9 at 6.3 eV, 4.3 at 6.9 eV and 7.3 at 8.5 eV."]}, "run_times": {"this_property": ["HSE06 single point with band energies (12 atoms, 90 k-points, bands at 5 k-points): 27 s on 16 vCPUs (Intel Xeon).", "r²SCAN single point with independent-particle optics (12 atoms, 90 k-points, 68 bands, k·p interpolation between the k-points): 39 s on 4 vCPUs (Intel Xeon).", "r²SCAN single point with independent-particle optics (12 atoms, 90 k-points, 1 k-point for the optics, 20 empty bands): 14 s on 4 vCPUs (Intel Xeon).", "Together these used 11 vCPU-minutes."]}}